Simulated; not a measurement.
{"formula": "Ti3AuC", "space_group": "Cmcm", "property": "plasma frequency and Fermi velocity", "method": {"name": "r²SCAN", "program": "The DFT code and BoltzTraP2 26.3.1", "known_error": "In our tests on 28 metals, its plasma frequencies missed the measured ones by 13% in the median and were mostly too high, most of all in the magnets Fe and FeSn, at 1.7 and 2.6 times the measured."}, "notes": ["BoltzTraP2 interpolated the bands from 684 irreducible k-points. The sums over the Fermi surface are at 300 K, without spin–orbit coupling. The plasma frequency is Drude's, unscreened. All electrons are taken to have one mean free path λ, which isn't calculated. Correlations that make electrons heavier are left out."], "values": {"plasma_frequency_eV": 2.98, "rms_fermi_velocity_1e5_m_per_s": 2.75, "resistivity_times_mean_free_path_1e-16_ohm_m2": 15.9, "lowest_plasma_frequency_eV": 1.72, "highest_plasma_frequency_eV": 3.57, "resistivity_times_mean_free_path_along_best_axis_1e-16_ohm_m2": 11.8, "resistivity_times_mean_free_path_along_worst_axis_1e-16_ohm_m2": 44.3}, "structure": {"cell": {"a": 3.114, "b": 11.107, "c": 8.423}, "sites": [["Ti", "4c", 0, 0.0415, 0.25], ["Ti", "8f", 0, 0.3773, 0.0482], ["Au", "4c", 0, 0.7467, 0.25], ["C", "4a", 0, 0, 0]], "relaxed_in": "r²SCAN", "starting_structure": "a guess, made by putting other elements into another crystal's structure, and relaxing or resizing it with learned potentials"}, "ground_state": {"method": "r²SCAN", "program": "dft", "energy_above_hull_meV_per_atom": 29, "magnetic_order": "none"}, "notes_on_the_results": {"notes": ["The plasma frequency is 3.57 eV along a, 3.31 along c and 1.72 along b, with a root mean square of 2.98. On their own k-mesh, these sums have 0.65 states per eV and atom at the Fermi level.", "The resistivity times λ is 11.8 × 10⁻¹⁶ Ω m² along a, 12.3 along c and 44.3 along b, with a harmonic mean of 15.9.", "The remaining notes are on the crystal's structure and ground state.", "The crystal lies 29 meV per atom above another structure of this formula, one from Alexandria in space group Pm-3m."]}, "run_times": {"this_property": ["r²SCAN single point with band energies, 5 runs (10 atoms, 320 k-points): from 12 s (bands at 264 k-points) to 26 s (bands at 114 k-points) on 16 vCPUs, summing to 84 s.", "BoltzTraP2, band interpolation and Boltzmann transport, 3 runs (10 atoms): from 4 s (8 bands, 264 irreducible k-points) to 8 s (7 bands, 684 irreducible k-points) on 4 vCPUs (AMD EPYC), summing to 17 s.", "Together these used 24 vCPU-minutes."]}}